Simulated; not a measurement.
{"formula": "BaTbIO6", "space_group": "P312", "property": "refractive index and optical absorption", "method": {"name": "r²SCAN by independent particles, moved to HSE06's gap, without excitons, local fields, phonons or spin–orbit coupling", "program": "our DFT code", "known_error": "We have no test with 4f electrons held in the core, and in our tests on 54 other crystals with direct gaps over 1.2 eV, it missed the refractive index measured below the gap by 3% on average."}, "notes": ["If p, d or f levels of I form a band edge, spin–orbit coupling mixes them, which can brighten a weak or forbidden transition, though not one that parity forbids. The 4f electrons of Tb are held in the core, so every transition from or to them is missing, and the real crystal can absorb light below these onsets.", "The remaining notes are on the crystal's structure and ground state.", "Tb is calculated as trivalent, with its 4f electrons held in the core, so their moment and levels are left out. Its PAW file is pslibrary's, regenerated with an added f projector that was set by agreement with VASP.", "Tb's filled 4f level can really lie above the anions' bands, and narrow the gap greatly.", "The gap in r²SCAN is usually too narrow, unless a real 4f level lies inside it.", "The ground state's values with spin–orbit coupling are our DFT code's without it, plus the changes that VASP finds in r²SCAN, since our DFT code can't add it with our PAW files that hold 4f electrons in the core."], "structure": {"cell": {"a": 5.651, "c": 5.52}, "sites": [["Ba", "1a", 0, 0, 0], ["Tb", "1d", "1/3", "2/3", 0.5], ["I", "1f", "2/3", "1/3", 0.5], ["O", "6l", 0.4021, 0.0505, 0.6956]], "relaxed_in": "r²SCAN", "starting_structure": "a calculated one from the Alexandria database"}, "values": {"refractive_index_at_long_wavelengths": 1.77, "electronic_permittivity": 3.15, "refractive_index_at_589_nm": 1.8, "refractive_index_at_589_nm_by_polarisation": {"across c": 1.82, "along c": 1.76}, "birefringence_at_long_wavelengths": 0.058, "birefringence_at_589_nm": 0.062, "abbe_number": 43, "onset_of_direct_absorption_at_1_per_μm_eV": 4.94, "onset_above_band_gap_eV": 0.86, "onset_of_direct_absorption_at_10_per_μm_eV": 5.35, "direct_absorption_at_589_nm_per_μm": 0, "efficiency_of_an_ideal_solar_cell_0.5_μm_thick_by_direct_absorption_percent": 0.0}, "ground_state": {"method": "r²SCAN", "program": "our DFT code", "energy_above_hull_meV_per_atom": 1, "magnetic_order_without_4f_moments": "none"}, "notes_on_the_results": {"notes": ["Every transition is moved up by 1.13 eV, which makes the least direct gap 4.07 eV, as in HSE06. That is also its band gap.", "The transition across r²SCAN's least direct gap, at Γ, is weak: its Kane energy 2|p|²/m is 0.02 eV, as a mean over polarisations (0.00 across c and 0.05 along c). The first transition at that point whose mean Kane energy is 1 eV or more lies 1.27 eV higher.", "Direct absorption that is under 1 per μm, but can still matter in a thick piece, begins at the least direct gap of 4.07 eV.", "The polarisations' onsets lie close together: their spread, from where one reaches 1 per μm to where all do, is 0.01 eV.", "Up to 11 eV, the mean ε₂, smoothed by 0.1 eV, has peaks of 1.5 at 5.9 eV and 7.9 at 10.6 eV.", "The onsets share the error of HSE06's gap. In our tests on crystals other than halides to which it gave 4 to 6 eV, HSE06 missed 14 measured band gaps by 0.4 eV on average, nearly always too narrow, and 28 edges of absorption by as much, either way."]}, "run_times": {"this_property": ["Our DFT code, HSE06 single point (9 atoms, 4×4×4 k-mesh): 22 s on 16 vCPUs (Intel Xeon).", "Our DFT code, r²SCAN single point with independent-particle optics (9 atoms, 5×5×5 k-mesh, 79 bands, k·p interpolation between the k-points): 40 s on 4 vCPUs (Intel Xeon).", "Our DFT code, r²SCAN single point with independent-particle optics (9 atoms, 5×5×5 k-mesh, 1 k-point for the optics, 26 empty bands): 8 s on 4 vCPUs (AMD EPYC).", "Together these used 9.1 vCPU-minutes."]}}